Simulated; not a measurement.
{"formula": "Tm2OS2", "space_group": "P2_1/c", "property": "Bader charges", "method": {"name": "r²SCAN, with Bader's analysis of the density", "program": "our DFT code", "known_error": "In our tests on ten compounds of lanthanides with 4f in the core, our DFT code's charge on the lanthanide was 0.03 to 0.08 e higher than VASP's, and no other element's differed by more."}, "notes": ["Sites are numbered by element in the order of the structure's list, and are given only where an element's atoms differ by 0.05 e or more.", "A Bader charge is not an oxidation state: in a salt it's usually smaller, and in an alloy it also counts how the atoms share the space.", "Our own script averages the atoms' charges, and gives any maximum of the density on a bond between two like atoms of a non-metal or metalloid to those atoms.", "The remaining notes are on the crystal's structure and ground state.", "Tm is calculated as trivalent, with its 4f electrons held in the core, so their moment and levels are left out. Its PAW file is pslibrary's, regenerated with an added f projector that was set by agreement with VASP.", "Tm's empty 4f level may really lie below the conduction band, and narrow the gap.", "The gap in r²SCAN is usually too narrow, unless a real 4f level lies inside it."], "structure": {"cell": {"a": 8.144, "b": 6.757, "c": 6.757, "beta": 99.61}, "sites": [["Tm", "4e", 0.0748, 0.1462, 0.3248], ["Tm", "4e", 0.3605, 0.5532, 0.2502], ["O", "4e", 0.1162, 0.0869, 0.65], ["S", "4e", 0.1813, 0.6309, 0.5802], ["S", "4e", 0.4246, 0.2226, 0.4693]], "relaxed_in": "r²SCAN", "starting_structure": "a calculated one from the Materials Project"}, "values": {"mean_charges_e": {"Tm": 2.06, "O": -1.42, "S": -1.35}, "charges_of_unlike_sites_e": {"Tm1": 2.1, "Tm2": 2.02}, "mean_basin_volumes_Å3": {"Tm": 13.6, "O": 12.5, "S": 26.0}}, "ground_state": {"method": "r²SCAN", "program": "our DFT code", "energy_above_hull_meV_per_atom": 19, "magnetic_order_without_4f_moments": "none"}, "run_times": {"this_property": ["Our DFT code, r²SCAN single point with Bader charges (20 atoms, 120 k-points): 14 s on 16 vCPUs (AMD EPYC)."]}}